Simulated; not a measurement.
{"formula": "YIrO5", "space_group": "C2/c", "property": "electric field gradients and quadrupole couplings", "method": {"name": "r²SCAN", "program": "dft", "known_error": "These runs use's own PAW data, which differ from the ground state's."}, "notes": ["The gradients are for atoms at rest. Vzz is the tensor's principal value of largest size. A coupling is the size of eQVzz/h, for the isotope's tabulated quadrupole moment Q (Stone, IAEA, INDC(NDS)-0833, 2021). A site's number counts its element's sites in the structure's order.", "Spin–orbit coupling is left out, which can move the gradients at and beside Ir. In our tests it moved some heavy elements' by next to nothing, and Bi's in Bi₂Se₃ by over half."], "caution": "Some of these results are doubtful; see the notes after them.", "values": {"sites": {"Y": {"Vzz_1e21_V_per_m2": 8.6, "asymmetry": 0.44}, "Ir": {"Vzz_1e21_V_per_m2": -17.6, "asymmetry": 0.13, "Vzz_axis": "towards a neighbouring O", "isotope": "191Ir", "quadrupole_coupling_size_MHz": 348, "highest_NQR_line_MHz": 175}, "O1": {"Vzz_1e21_V_per_m2": 12.0, "asymmetry": 0.11, "isotope": "17O", "quadrupole_coupling_size_MHz": 7.45, "highest_NQR_line_MHz": 2.23}, "O2": {"Vzz_1e21_V_per_m2": 8.09, "asymmetry": 0.68, "isotope": "17O", "quadrupole_coupling_size_MHz": 5.01, "highest_NQR_line_MHz": 1.4}, "O3": {"Vzz_1e21_V_per_m2": 3.66, "asymmetry": 0.37, "isotope": "17O", "quadrupole_coupling_size_MHz": 2.26, "highest_NQR_line_MHz": 0.662}}}, "structure": {"cell": {"a": 8.935, "b": 6.467, "c": 7.369, "beta": 114.21}, "sites": [["Y", "4e", 0, 0.4595, 0.25], ["Ir", "4a", 0, 0, 0], ["O", "4e", 0, 0.1008, 0.25], ["O", "8f", 0.0141, 0.2964, 0.9686], ["O", "8f", 0.2168, 0.0178, 0.6125]], "relaxed_in": "r²SCAN", "starting_structure": "a calculated one from the Alexandria database"}, "ground_state": {"method": "r²SCAN", "program": "dft", "energy_above_hull_meV_per_atom": 135, "magnetic_order": "none"}, "notes_on_the_results": {"notes": ["Among the atoms of Ir, Vzz lies along 2 different directions.", "By Löwdin's projections in the DFT code, Ir's d orbitals hold 6.45 electrons, and dxy + dx²−y² − (dxz + dyz)/2 − dz² is −0.35, with z along the axis of Vzz. These counts move charge from anions to cations, so they compare only between sites with like neighbours, and to about 0.03 electron. A positive imbalance makes Vzz more positive, but uneven p orbitals, which aren't counted, often outweigh it.", "The gradient at Ir is less sure than the known error says.", "At Y, O1, O2 and O3, a coarser mesh of k-points may change the gradient by up to a quarter, or by 0.04 × 10²¹ V/m² where it is small.", "The remaining notes are on the crystal's structure and ground state.", "Spin–orbit coupling takes the ground state's density of states at the Fermi level from 0.43 to 0.32 per eV per atom."]}, "run_times": {"this_property": ["r²SCAN single point with electric field gradients (14 atoms, 980 k-points): 41 s on 4 vCPUs (Intel Xeon).", "r²SCAN single point with electric field gradients on a coarser k-mesh as a check (14 atoms, 432 k-points): 55 s on 4 vCPUs (Intel Xeon).", "r²SCAN single point (14 atoms, 432 k-points): 16 s on 16 vCPUs (AMD EPYC).", "Together these used 11 vCPU-minutes."]}}